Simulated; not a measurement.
{"formula": "Li4AuI5", "space_group": "R3m", "property": "relaxed structure and formation energy", "method": {"name": "r²SCAN+rVV10", "program": "our DFT code"}, "notes": ["A learned potential took the relaxation's first steps, and DFT finished it. No distortion of lower symmetry was looked for, except any that an order of spins or orbitals brings, so the crystal may be unstable against one.", "The values with spin–orbit coupling rest on a further run, with no atom moved. All the others leave it out. In our tests on six compounds, our DFT code and VASP differed by 0.01 eV per atom on average in the coupling's effect on the formation energy.", "The hull is built from a list of measured and predicted phases of these elements, in the same method. Most of those were relaxed by a learned potential and then loosely by DFT, which in a few left the potential's cell as it was.", "In our tests the cohesive energies of 22 transition metals missed by 0.4 eV per atom on average, and a compound carries its elements' errors in proportion.", "A label such as Li1 counts that element's sites, in the structure's order.", "The formation energy is relative to bcc Li, fcc Au and solid I₂.", "Our list of phases has no other structure of this formula, so none was compared.", "In our tests on compounds of Rh, Ir, Pd, Pt or Au with oxygen or a halogen, the gap in r²SCAN+rVV10 was typically 30 to 50% narrower than HSE06's, which may itself be too wide.", "With spin–orbit coupling a gap in r²SCAN+rVV10 is usually too narrow, so it needn't be nearer the real one than the gap without."], "structure": {"cell": {"a": 4.527, "c": 54.523}, "sites": [["Li", "3a", 0, 0, 0], ["Li", "3a", 0, 0, 0.1997], ["Li", "3a", 0, 0, 0.3994], ["Li", "3a", 0, 0, 0.5999], ["Au", "3a", 0, 0, 0.7998], ["I", "3a", 0, 0, 0.0506], ["I", "3a", 0, 0, 0.2504], ["I", "3a", 0, 0, 0.4498], ["I", "3a", 0, 0, 0.6505], ["I", "3a", 0, 0, 0.8513]], "relaxed_in": "r²SCAN+rVV10", "before_relaxation": {"source": "a calculated one from the Alexandria database", "space_group": "R3m", "cell": {"a": 4.6, "c": 55.344}, "sites": [["Li", "3a", 0, 0, 0], ["Li", "3a", 0, 0, 0.2001], ["Li", "3a", 0, 0, 0.3997], ["Li", "3a", 0, 0, 0.6001], ["Au", "3a", 0, 0, 0.8], ["I", "3a", 0, 0, 0.0506], ["I", "3a", 0, 0, 0.2507], ["I", "3a", 0, 0, 0.4504], ["I", "3a", 0, 0, 0.6506], ["I", "3a", 0, 0, 0.8517]]}}, "values": {"formation_energy_eV_per_atom": -1.053, "energy_above_hull_meV_per_atom": 49, "cohesive_energy_eV_per_atom": 2.81, "band_gap_eV": 1.44, "gap_is_direct": true, "least_direct_gap_eV": 1.44, "density_g_per_cm3": 4.42, "volume_Å3_per_atom": 32.26, "magnetic_order": "none", "formation_energy_with_spin_orbit_eV_per_atom": -1.032, "band_gap_with_spin_orbit_eV": 1.32, "least_direct_gap_with_spin_orbit_eV": 1.32, "dimensions_of_bonding": 3, "is_polar": true, "nearest_neighbours_Å": {"Li–I": 2.74, "Au–I": 2.77}, "neighbours": {"Li1, Li2, Li3 and Li4": "4 I at 2.74 to 2.77 Å [LiI₄ tetrahedron]", "Au": "4 I (3 at 2.77 and 1 at 2.81 Å) [AuI₄ tetrahedron]", "I1, I2 and I4": "4 Li at 2.75 to 2.77 Å", "I3": "1 Li at 2.75 Å and 3 Au at 2.77 Å", "I5": "3 Li at 2.74 Å and 1 Au at 2.81 Å"}, "lowest_mixture_of_other_formulas": [{"formula": "LiI", "space_group": "Fm-3m", "share_of_atoms": 0.733, "formation_energy_eV_per_atom": -1.365, "structure_is_from": "the Materials Project"}, {"formula": "LiAuI4", "space_group": "P2_1/c", "share_of_atoms": 0.2, "formation_energy_eV_per_atom": -0.503, "structure_is_from": "the Materials Project"}, {"formula": "Au", "share_of_atoms": 0.067}], "energy_above_that_mixture_meV_per_atom": 49}, "notes_on_the_results": {"notes": ["Through their 4 I, Li1 and Li4 each share corners with 12 Li (Li–I–Li 108 to 110°). Through their 4 I, Li2 and Li3 each share corners with 9 Li (Li–I–Li 108 to 111°) and 3 Au. Through its 4 I, Au shares corners with 6 Li and 6 Au (Au–I–Au 110°).", "No moments survive from a start with parallel spins.", "The band gap is direct, at Γ."], "on_the_method": {"known_error": "On compounds with a large volume per atom in our tests, it missed measured formation enthalpies by 0.06 eV per atom and volumes by 1.7% on average. Its competing phases and elements may have used any of our builds. Put on one zero, their energies agreed within 0.13 meV per atom in nine of ten, but about one magnetic run in fifty ended in another state."}}, "run_times": {"relaxation_and_ground_state": ["The learned potential PET-MAD, first guess at the structure, which DFT may not use (10 atoms): 13 s on 4 vCPUs (AMD EPYC).", "Our DFT code, r²SCAN+rVV10 single point, 3 runs (10 atoms): from 11 s (25 k-points) to 21 s (128 k-points) on 4 vCPUs (Intel Xeon), summing to 50 s.", "Our DFT code, r²SCAN+rVV10 relaxation (10 atoms, 25 k-points, 6 steps): 20 s on 4 vCPUs (Intel Xeon).", "Our DFT code, r²SCAN+rVV10 single point with band energies, 3 runs (10 atoms, 25 k-points): from 11 s (bands at 6 k-points) to 28 s (bands at 35 k-points) on 4 vCPUs (Intel Xeon), summing to 54 s.", "Our DFT code, r²SCAN+rVV10+SOC single point with band energies, 2 runs (10 atoms, 25 k-points): 9 s (with a search for the band edges over many further k-points) and 10 s (bands at 7 k-points) on 16 vCPUs.", "Together these used 14 vCPU-minutes."]}}